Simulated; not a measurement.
{"formula": "YbTe", "space_group": "Fm-3m", "property": "the f ion's valence, multiplet and levels, and the gap that they leave", "method": {"name": "the Hubbard-I limit, starting from the crystal as relaxed in r²SCAN+rVV10", "program": "Elk 10.2.4; Quantum ESPRESSO 7.5 for the free ion's tabulated level and orbital", "run_in": "PBEsol", "as_run": ["Hubbard-I limit, from all-electron PBEsol without spin in Elk, with Yb's 4f electrons held in its core. The model omits their mixing with the bands, and their crystal field. The count is changed on every Yb at once, so a dilute one's levels may differ."], "by_quantity": ["band gap: PBEsol with Hubbard-I f levels; probably, if the other bands' is wider than in PBEsol", "effective moment of the f ion: the free ion's multiplets, at 300 K", "valence of the f ion: Hubbard-I limit"], "in_general": "All-electron PBEsol holds the f electrons in the core. Half an electron more or fewer gives the energy to gain or lose one. The free ion's multiplets are added, scaled to the lanthanides' measured spectra and ionisation energies (NIST). Mixing, crystal field and relaxation are left out. The loss energy is within 0.4 eV of EuO's and Ce₂O₃'s measured gaps, the gain energy 1 eV under Eu₂O₃'s (arXiv:1203.6771, cond-mat/0503667). Elk gives the crystal's levels, Quantum ESPRESSO the free ion's level and orbital, and TRIQS its multiplets. Our own scripts integrate the orbital's repulsion, add these up and choose the valence.", "caveats": ["The f level, and any gap that it sets, moves by about 0.3 eV with the size of the sphere in which the f electrons are held."]}, "notes": ["Hubbard-I limit, from all-electron PBEsol without spin in Elk, with Yb's 4f electrons held in its core. The model omits their mixing with the bands, and their crystal field. The count is changed on every Yb at once, so a dilute one's levels may differ."], "structure": {"cell": {"a": 6.226}, "sites": [["Yb", "4a", 0, 0, 0], ["Te", "4b", 0.5, 0.5, 0.5]], "relaxed_in": "r²SCAN+rVV10", "starting_structure": "a measured one from the Crystallography Open Database"}, "values": {"f_ion's_valence_in_the_Hubbard-I_limit": 2, "energy_to_lift_an_f_electron_into_the_empty_bands_in_the_Hubbard-I_limit_in_eV": 1.4, "energy_to_bring_an_electron_from_the_filled_bands_into_the_f_shell_in_the_Hubbard-I_limit_in_eV": null, "gap_in_the_Hubbard-I_limit_where_it_is_zero_or_a_4f_level_sets_it_in_eV": "1.4 (probably, if the other bands' is wider than in PBEsol)", "PBEsol_gap_of_the_bands_other_than_f_at_the_valence_in_the_Hubbard-I_limit_in_eV": 1.0, "free_f_ion's_effective_moment_at_300_K_in_μB": 0}, "notes_on_the_results": {"notes": ["Yb is divalent here, with a full 4f shell. For each Yb, it would cost 1.4 eV to lift one into the empty bands.", "With divalent Yb, the other bands have a gap of 1.0 eV, which PBEsol usually makes 1 to 2 eV too small. Since the other bands' true gap is wider, the smallest is probably that from 4f to the empty bands, here 1.4 eV.", "Leaving the ion in an excited multiplet gives further strong peaks, which cost up to 1.3 eV more in photoemission."], "on_the_method": {"caveats": ["Since the other bands' true gap is wider, the smallest is probably that from 4f to the empty bands, here 1.4 eV."]}}, "run_times": {"this_calculation": ["Elk, PBEsol all-electron ground state with f electrons in the core, 2 runs (2 atoms): 16 to 17 s each on 4 vCPUs (AMD EPYC)."]}}